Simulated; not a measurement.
{"formula": "CuZr2S4", "space_group": "Fd-3m", "property": "Raman spectrum", "method": {"name": "harmonic modes at Γ, from force constants by perturbation theory in r²SCAN", "program": "The DFT code, with our own scripts for the modes and their symmetries", "known_error": "In our tests on 8 metals, half of 23 measured Raman lines were met within 2.1%, but three were 13 to 15% off."}, "notes": ["Only a few kinds of bond are examined in naming a mode's motion, so it may also stretch others.", "The lines' areas aren't calculated.", "The k-points can move a metal's low modes far: in our tests a denser mesh raised one by half in one metal, and made a large imaginary one real in another."], "caution": "Some of these results are doubtful; see the notes after them.", "structure": {"origin_choice": 2, "cell": {"a": 10.405}, "sites": [["Cu", "8a", 0.125, 0.125, 0.125], ["Zr", "16d", 0.5, 0.5, 0.5], ["S", "32e", 0.2514, 0.2514, 0.2514]], "relaxed_in": "r²SCAN", "starting_structure": "a calculated one from the Materials Project"}, "values": {"lines_allowed_by_symmetry": 5, "strongest_line_cm-1": null, "strongest_line_percent_of_area": null, "strongest_line_efficiency_1e-9_per_cm_per_sr": null, "total_efficiency_1e-9_per_cm_per_sr": null, "lines": [{"frequency_cm-1": 123, "symmetry": "T2g", "kinetic_energy_and_motion": "Cu 95%"}, {"frequency_cm-1": 236, "symmetry": "Eg", "kinetic_energy_and_motion": "S 100%; bends CuS₄ groups"}, {"frequency_cm-1": 288, "symmetry": "T2g", "kinetic_energy_and_motion": "S 98%"}, {"frequency_cm-1": 339, "symmetry": "T2g", "kinetic_energy_and_motion": "S 97%; stretches Cu–S antisymmetrically"}, {"frequency_cm-1": 377, "symmetry": "A1g", "kinetic_energy_and_motion": "S 100%; stretches Cu–S symmetrically"}], "optical_modes_by_where_symmetry_allows_them": {"Raman": "A1g + Eg + 3T2g", "infrared": "4T1u", "neither Raman nor infrared": "2A2u + 2Eu + T1g + 2T2u"}}, "ground_state": {"method": "r²SCAN", "program": "dft", "energy_above_hull_meV_per_atom": 0, "magnetic_order": "none"}, "notes_on_the_results": {"notes": ["In r²SCAN the crystal has no gap, so any laser would be in resonance.", "A separate calculation of its harmonic spectrum, by frozen waves, found no imaginary mode at its own wavevectors."]}, "run_times": {"this_property": ["r²SCAN DFPT Γ-point phonons with their ground state (14 atoms, 7×7×7 k-mesh): 7.8 min on 16 vCPUs (AMD EPYC)."]}}